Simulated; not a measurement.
{"material": "amorphous SiO₂/largely crystalline HfO₂ with an oxide layer of Sc, at 10.9×10¹⁴ cations/cm²", "family": "thinner and thicker dipole layers between amorphous silica and largely crystalline hafnia", "design": {"dopant": "Sc", "codopant": null, "share": 50, "cations": 12}, "added_cations_1e14_per_cm2": {"Sc": 10.88}, "method": "Learned potentials made this structure. NEP89 quenched the two films, and PET-MAD relaxed them, and then, with every mass set to 25 u, melted the middle of the stack at 5000 K, held it at 3200 K for 4.5 ps, cooled it to 1400 K in 9 ps and then to 100 K, and relaxed it. r²SCAN at 500 eV (PAW, Γ point, dipole correction) then relaxed it for up to 12 steps, towards 0.12 eV/Å. Atoms tagged 0 stayed where the potentials put them, and those tagged 2 moved as one body. The undoped stacks' and crystalline oxides' values were calculated beforehand in the DFT code, with the same PAW files. A threshold shift is the vacuum step of a blank, which is the same stack with a layer of HfO₂, less this stack's. The blank's layer has as many cations as this one. What HSE06 adds to the blank is taken from a blank with eight. No cell was tested for whether bonds still join the silica to the hafnia.", "check_against_measurements": "At this dose the method failed its check. With La, Al and Y, mean shifts from the blank were 0.37 V off, where predicting no shift gives 0.29, though the three came out in the measured order. From the stack with no layer, which wasn't the check's zero, they were 0.20 V off. The measured values were interpolated or scaled from other doses, and the other elements and quantities are unchecked at this one. Measured with Sc alone, in other stacks: −0.05 V for a whole film of its oxide, with fixed charge taken out (Adachi et al., ECS Transactions 11(4), 157, 2007).", "limits": "There is no silicon channel, gate metal or fixed charge, and the layer was put at the interface by hand. The potentials have no explicit long-range electrostatics. PET-MAD's energies favour large dipoles more than r²SCAN's do, so it probably exaggerates differences between layers. The slab's free faces can set its gap. The melt's height is fixed by an assumed volume for each oxide, which the added thickness mostly repeats.", "note": "This is one small glass. Its step scatters from glass to glass by 0.6 to 1.2 V, depending on the layer, so only the mean of many is a prediction. A state's shares are as the DFT code divides it among the atoms, and another division would give other shares.", "zero_of_the_shifts": "The blank only adds HfO₂ to HfO₂, which should shift nothing, yet its vacuum step lies 0.41 ± 0.05 V from that of the stack with no layer, for an unknown cause. So the zero of these shifts is unsure by about that much, and those from the blank were mostly more negative than the measured ones. This layer's mean shift is negative from the blank and positive from the stack with no layer, so the calculation doesn't show which way it moves a threshold.", "threshold_shift_of_all_cells_V": {"mean": -0.152, "standard_error": 0.078, "cells": 127, "mean_from_the_stack_with_no_layer": 0.263}, "r2SCAN": {"vacuum_step_hafnia_less_silica_eV": -1.792, "slab_gap_eV": 3.906, "highest_filled_state_shares": {"O": 0.95, "Si": 0.02, "Hf": 0.0, "Sc": 0.02}, "lowest_empty_state_shares": {"O": 0.38, "Si": 0.0, "Hf": 0.31, "Sc": 0.3}, "threshold_shift_V": 0.535, "largest_force_left_eV_per_angstrom": 0.109, "dopants": {"Sc": {"effective_coordination_number": 5.03, "oxygen_bond_angstrom": 2.093, "share_of_its_oxygens_on_Si": 0.43, "share_of_its_oxygens_on_Hf": 0.51}}, "Si_O_Si_bridges": 40, "oxygens_on_one_Si": 16, "O_O_bonds": 0}, "HSE06_on_that_structure": {"vacuum_step_hafnia_less_silica_eV": -1.896, "slab_gap_eV": 5.09}, "structure_from_the_learned_potentials": {"cell_angstrom": [10.5, 10.5, 30.0], "elements": "O Si Si O O Si Si O O Si O O Si O O O O O Si O O O O O O O O O Si O O Si O O O Si Si O O O Si O O O Si O O Si O O Si Si Si O Si O O O O Si O O Si Si Si O Si Si O O O O Hf Hf O Hf Hf O O O Hf Hf O O O O O O O O O O Hf O O O Hf Hf Hf O O O O O O Hf O Hf O O O O O O O O O Hf Hf Hf O O O Hf O O O Hf O O Hf Hf Hf O O Hf O O Hf O O Hf O Hf O O Sc Sc O Sc O O O Sc Sc O O O O O Sc O Sc Sc O O Sc Sc Sc O O Sc O O", "tags": "100010111110100100110000101010101110111100001000010111000110101000100110121112112212122212122221121221112221121211222221211111121211212222111122111111111111111111111111111111", "positions_angstrom": [[10.2, 10.474, 10.193], [2.773, 7.508, 6.23], [5.548, 6.995, 7.034], [3.584, 1.217, 7.975], [3.057, 10.138, 12.906], [3.217, 6.475, 8.74], [9.664, 5.421, 10.747], [5.5, 0.407, 12.871], [2.674, 1.917, 10.524], [4.506, 9.95, 12.006], [7.686, 2.644, 9.322], [2.497, 7.604, 7.83], [1.745, 9.227, 13.321], [8.548, 8.969, 6.072], [0.393, 4.509, 6.809], [9.88, 4.486, 21.073], [6.854, 7.806, 7.546], [10.115, 5.268, 9.172], [3.837, 1.256, 9.637], [4.188, 10.306, 10.44], [9.142, 8.653, 8.642], [6.147, 5.694, 6.273], [2.276, 0.732, 5.843], [8.913, 0.657, 7.609], [2.854, 3.056, 14.875], [10.33, 0.14, 5.465], [8.469, 6.454, 11.077], [8.212, 4.478, 7.516], [9.665, 2.841, 12.516], [4.796, 1.503, 5.693], [6.409, 5.565, 13.039], [2.027, 4.667, 6.762], [2.916, 6.708, 10.302], [8.43, 9.301, 12.031], [5.185, 2.099, 9.943], [0.05, 9.358, 9.063], [6.177, 3.28, 9.522], [1.822, 7.976, 12.329], [5.259, 8.514, 12.337], [1.838, 8.545, 14.85], [6.69, 4.342, 6.973], [7.545, 0.778, 5.349], [4.416, 7.71, 6.078], [2.776, 3.269, 6.353], [8.836, 0.085, 11.103], [5.593, 3.934, 8.116], [2.401, 5.958, 5.795], [9.656, 5.201, 7.624], [9.346, 6.672, 7.013], [8.982, 1.409, 12.033], [8.824, 0.057, 6.077], [2.366, 4.41, 15.665], [1.509, 7.215, 10.951], [0.854, 8.224, 9.89], [1.202, 10.078, 6.17], [2.55, 5.073, 8.251], [4.798, 6.534, 8.394], [0.568, 5.981, 11.379], [6.179, 4.383, 10.7], [6.364, 1.635, 6.106], [6.45, 3.089, 13.08], [6.475, 1.238, 7.688], [5.684, 4.276, 12.266], [3.366, 1.736, 6.46], [7.773, 1.135, 8.672], [0.888, 9.844, 7.761], [2.768, 7.323, 15.454], [8.456, 7.984, 7.338], [6.737, 3.186, 5.861], [4.095, 4.076, 12.343], [7.663, 0.174, 9.959], [1.851, 8.677, 5.577], [4.616, 8.637, 20.444], [4.628, 2.244, 24.225], [2.907, 9.91, 20.906], [8.172, 8.553, 20.398], [1.055, 3.718, 20.35], [2.877, 1.096, 24.649], [6.278, 3.098, 19.078], [9.871, 3.006, 18.863], [2.875, 10.162, 23.122], [6.381, 10.16, 23.12], [4.505, 1.701, 20.251], [4.628, 3.497, 22.644], [9.866, 7.503, 20.466], [6.38, 8.788, 24.59], [9.878, 8.786, 24.602], [8.139, 8.749, 22.639], [8.172, 1.672, 20.21], [2.876, 6.348, 24.651], [6.747, 1.064, 17.452], [4.628, 0.773, 22.834], [9.876, 4.907, 23.126], [8.127, 6.025, 22.831], [6.379, 1.095, 24.648], [4.617, 4.994, 19.064], [8.176, 3.655, 20.36], [4.628, 7.495, 24.222], [6.361, 0.966, 19.391], [1.12, 8.749, 22.639], [8.13, 3.499, 22.642], [8.259, 5.031, 18.908], [0.852, 9.623, 18.9], [9.937, 0.505, 17.26], [1.127, 0.776, 22.833], [2.874, 4.908, 23.129], [4.626, 6.022, 22.836], [9.944, 0.834, 19.306], [6.333, 9.995, 20.951], [6.379, 3.537, 24.596], [4.745, 10.035, 18.89], [8.13, 0.776, 22.83], [0.357, 9.986, 13.503], [6.455, 4.709, 20.994], [1.127, 3.498, 22.646], [2.874, 8.788, 24.59], [6.378, 6.347, 24.649], [8.13, 2.243, 24.224], [6.378, 4.909, 23.126], [8.019, 10.21, 16.86], [4.629, 8.747, 22.639], [2.712, 7.406, 20.211], [1.069, 5.153, 18.85], [5.26, 3.812, 17.296], [0.899, 4.167, 16.309], [7.807, 7.534, 18.462], [9.904, 10.069, 20.99], [8.129, 7.495, 24.222], [2.863, 4.41, 20.923], [9.874, 3.535, 24.6], [9.976, 4.613, 17.62], [1.045, 8.518, 20.578], [1.124, 7.496, 24.223], [6.391, 7.463, 20.662], [9.875, 6.343, 24.651], [9.878, 10.157, 23.124], [9.878, 1.092, 24.651], [1.125, 6.024, 22.835], [4.723, 3.621, 20.553], [6.468, 8.82, 16.478], [2.411, 7.519, 17.06], [6.477, 6.136, 19.091], [2.878, 3.538, 24.601], [1.127, 2.242, 24.228], [8.188, 10.024, 18.963], [4.287, 7.89, 15.29], [4.503, 8.923, 17.169], [5.787, 9.101, 14.423], [6.254, 3.23, 15.664], [7.537, 4.386, 14.525], [2.611, 10.376, 17.082], [1.331, 1.765, 19.854], [6.261, 5.679, 17.079], [7.117, 7.362, 12.157], [6.295, 1.555, 14.328], [8.787, 5.38, 16.111], [0.759, 2.758, 12.677], [8.965, 3.27, 13.924], [4.748, 7.509, 18.622], [7.486, 7.865, 14.119], [3.018, 0.733, 19.188], [2.38, 5.87, 14.852], [2.628, 2.753, 12.303], [3.378, 1.375, 15.996], [3.461, 4.781, 16.843], [9.368, 8.675, 16.074], [2.98, 6.167, 18.595], [7.757, 7.108, 16.461], [0.786, 9.423, 16.911], [9.331, 3.979, 11.392], [3.924, 2.231, 17.662], [9.023, 9.332, 13.989], [4.895, 0.3, 15.389], [7.716, 0.138, 14.813]]}, "structure_after_r2SCAN": {"cell_angstrom": [10.5, 10.5, 30.0], "elements": "O Si Si O O Si Si O O Si O O Si O O O O O Si O O O O O O O O O Si O O Si O O O Si Si O O O Si O O O Si O O Si O O Si Si Si O Si O O O O Si O O Si Si Si O Si Si O O O O Hf Hf O Hf Hf O O O Hf Hf O O O O O O O O O O Hf O O O Hf Hf Hf O O O O O O Hf O Hf O O O O O O O O O Hf Hf Hf O O O Hf O O O Hf O O Hf Hf Hf O O Hf O O Hf O O Hf O Hf O O Sc Sc O Sc O O O Sc Sc O O O O O Sc O Sc Sc O O Sc Sc Sc O O Sc O O", "tags": "100010111110100100110000101010101110111100001000010111000110101000100110121112112212122212122221121221112221121211222221211111121211212222111122111111111111111111111111111111", "positions_angstrom": [[10.228, 10.54, 10.119], [2.773, 7.508, 6.23], [5.548, 6.995, 7.034], [3.584, 1.217, 7.975], [3.326, 10.256, 12.782], [3.217, 6.475, 8.74], [9.697, 5.479, 10.735], [5.813, 0.507, 12.643], [2.718, 1.983, 10.525], [4.738, 10.08, 11.848], [7.712, 2.642, 9.324], [2.497, 7.604, 7.83], [1.97, 9.411, 13.12], [8.548, 8.969, 6.072], [0.393, 4.509, 6.809], [10.202, 4.742, 20.659], [6.854, 7.806, 7.546], [10.115, 5.268, 9.172], [3.873, 1.332, 9.611], [4.294, 10.373, 10.312], [9.142, 8.653, 8.642], [6.147, 5.694, 6.273], [2.276, 0.732, 5.843], [8.913, 0.657, 7.609], [3.087, 3.278, 14.474], [10.33, 0.14, 5.465], [8.537, 6.559, 10.932], [8.212, 4.478, 7.516], [9.643, 2.86, 12.487], [4.796, 1.503, 5.693], [6.423, 5.753, 12.878], [2.027, 4.667, 6.762], [2.93, 6.694, 10.295], [8.556, 9.304, 11.907], [5.198, 2.199, 9.97], [0.05, 9.358, 9.063], [6.221, 3.33, 9.504], [1.978, 8.084, 12.233], [5.469, 8.636, 12.152], [2.051, 8.764, 14.654], [6.69, 4.342, 6.973], [7.545, 0.778, 5.349], [4.416, 7.71, 6.078], [2.776, 3.269, 6.353], [8.868, 0.119, 11.018], [5.593, 3.934, 8.116], [2.401, 5.958, 5.795], [9.656, 5.201, 7.624], [9.346, 6.672, 7.013], [8.975, 1.462, 11.912], [8.824, 0.057, 6.077], [2.634, 4.633, 15.291], [1.554, 7.25, 10.938], [0.846, 8.231, 9.893], [1.202, 10.078, 6.17], [2.55, 5.073, 8.251], [4.798, 6.534, 8.394], [0.598, 6.031, 11.404], [6.262, 4.562, 10.538], [6.364, 1.635, 6.106], [6.411, 3.284, 12.809], [6.475, 1.238, 7.688], [5.676, 4.511, 12.065], [3.366, 1.736, 6.46], [7.773, 1.135, 8.672], [0.888, 9.844, 7.761], [3.038, 7.538, 15.175], [8.456, 7.984, 7.338], [6.737, 3.186, 5.861], [4.081, 4.4, 12.062], [7.646, 0.161, 9.937], [1.851, 8.677, 5.577], [4.942, 8.906, 20.051], [4.964, 2.518, 23.814], [3.243, 10.189, 20.511], [8.49, 8.797, 20.008], [1.378, 3.982, 19.946], [3.213, 1.37, 24.238], [6.581, 3.343, 18.69], [10.166, 3.241, 18.451], [3.211, 10.436, 22.711], [6.716, 10.434, 22.709], [4.813, 1.967, 19.854], [4.964, 3.771, 22.232], [10.21, 7.791, 20.052], [6.716, 9.061, 24.179], [10.214, 9.06, 24.19], [8.475, 9.023, 22.228], [8.489, 1.94, 19.814], [3.211, 6.622, 24.239], [7.135, 1.306, 17.064], [4.964, 1.046, 22.423], [10.211, 5.18, 22.715], [8.463, 6.299, 22.419], [6.715, 1.369, 24.237], [4.921, 5.246, 18.682], [8.492, 3.918, 19.949], [4.963, 7.769, 23.811], [6.684, 1.227, 18.983], [1.455, 9.023, 22.228], [8.466, 3.773, 22.23], [8.568, 5.292, 18.496], [1.236, 9.934, 18.522], [10.263, 0.715, 16.868], [1.463, 1.05, 22.422], [3.21, 5.182, 22.717], [4.962, 6.296, 22.424], [10.269, 1.096, 18.899], [6.668, 10.263, 20.55], [6.715, 3.811, 24.185], [5.074, 10.303, 18.508], [8.466, 1.05, 22.419], [0.581, 10.173, 13.232], [6.775, 4.975, 20.583], [1.462, 3.771, 22.235], [3.209, 9.062, 24.179], [6.713, 6.621, 24.238], [8.466, 2.516, 23.813], [6.713, 5.183, 22.714], [8.351, 10.381, 16.533], [4.964, 9.021, 22.228], [3.036, 7.676, 19.859], [1.372, 5.383, 18.438], [5.51, 4.054, 16.954], [1.162, 4.38, 15.9], [8.108, 7.789, 18.109], [10.255, 10.354, 20.593], [8.465, 7.769, 23.81], [3.181, 4.693, 20.511], [10.209, 3.808, 24.189], [10.259, 4.832, 17.218], [1.379, 8.813, 20.18], [1.46, 7.77, 23.812], [6.703, 7.715, 20.302], [10.21, 6.617, 24.24], [10.214, 10.431, 22.713], [10.213, 1.366, 24.24], [1.461, 6.297, 22.424], [5.038, 3.873, 20.167], [6.77, 9.02, 16.193], [2.656, 7.708, 16.772], [6.771, 6.411, 18.712], [3.213, 3.811, 24.19], [1.462, 2.516, 23.817], [8.53, 10.274, 18.605], [4.54, 8.122, 14.997], [4.826, 9.213, 16.8], [6.126, 9.337, 14.162], [6.424, 3.399, 15.34], [7.626, 4.611, 14.286], [2.957, 10.616, 16.678], [1.654, 2.046, 19.436], [6.562, 5.891, 16.685], [7.224, 7.468, 12.01], [6.782, 1.762, 13.978], [9.042, 5.533, 15.687], [0.732, 2.866, 12.644], [8.788, 3.054, 13.88], [5.058, 7.764, 18.26], [7.753, 7.872, 13.968], [3.327, 0.999, 18.768], [2.644, 6.11, 14.512], [2.606, 3.084, 12.148], [3.748, 1.582, 15.58], [3.721, 4.987, 16.474], [9.694, 8.806, 15.804], [3.272, 6.408, 18.274], [8.043, 7.29, 16.069], [1.123, 9.652, 16.546], [9.269, 4.117, 11.505], [4.223, 2.445, 17.278], [9.343, 9.312, 13.772], [5.286, 0.486, 15.14], [8.024, 0.151, 14.478]]}, "run_times": ["melt and quench of 2 cells with the learned potential PET-MAD, 64 runs (174 atoms): 2,165 to 7,647 s each on 4 vCPUs (AMD EPYC, Intel Xeon).", "r²SCAN relaxation, 128 runs (174 atoms): 92 to 1,336 s each on 16 vCPUs (AMD EPYC, Intel Xeon).", "HSE06 single point, 4 runs (174 atoms): 486 to 856 s each on 16 vCPUs (AMD EPYC, Intel Xeon)."]}